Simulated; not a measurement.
{"formula": "SrO2", "space_group": "Pnma", "property": "Seebeck coefficient against doping and temperature", "of": {"carriers": "electrons"}, "method": {"name": "Boltzmann equation at a constant relaxation time, on r²SCAN's bands with spin–orbit coupling", "program": "The DFT code and BoltzTraP2 26.3.1", "known_error": "In our only tests with gaps over 1 eV in r²SCAN, on three oxides and TiCoSb, whose gaps reach 2.2 eV, it fell short of all 14 measured coefficients, typically by a third. Our checks add no k-points between the lines that a note describes, so a value can occasionally be off by several times what they show, above all where many bands cross near an edge, as in a supercell."}, "notes": ["Each mass is that of one parabolic band with as many electrons and the same conductivity or Seebeck coefficient.", "While one sign of carrier conducts, the coefficient depends on how the relaxation time changes with energy, and not on its length. The second set of values has scattering in proportion to the density of states, which in doped crystals missed measurements by more, nearly always falling short, and sometimes had the wrong sign.", "The highest power factor is sought among the dopings of 10¹⁷ to 10²¹ per cm³ that give the coefficient the carriers' own sign, and leave the Fermi level within 0.5 eV of the gap.", "Doping only moves the Fermi level in the static crystal's bands, which is crude at 10²¹ per cm³. Phonon drag and polarons are left out, and whether the crystal can be so doped or so heated isn't calculated.", "The remaining notes are on the crystal's structure and ground state.", "The crystal's structure is within 0.1 Å of space group Immm.", "The gap in r²SCAN is typically 20 to 30% too narrow, by our tests."], "caution": "Some of these results are doubtful; see the notes after them.", "values": {"net_doping_per_cm3": [1e+18, 1e+19, 1e+20, 1e+21], "seebeck_coefficient_microvolt_per_K": {"300 K": [-567, -370, -184, -59], "600 K": [-664, -466, -273, -104], "900 K": [-715, -517, -321, -137]}, "seebeck_coefficient_with_scattering_by_density_of_states_microvolt_per_K": {"300 K": [-515, -318, -136, -46], "600 K": [-610, -412, -222, -83], "900 K": [-670, -472, -278, -114]}, "seebeck_coefficient_by_axis_microvolt_per_K": {"a": {"300 K": [-565, -368, -183, -58], "600 K": [-662, -464, -271, -102], "900 K": [-712, -514, -317, -133]}, "b": {"300 K": [-545, -348, -159, -15], "600 K": [-616, -418, -222, -46], "900 K": [-656, -457, -260, -76]}, "c": {"300 K": [-569, -372, -187, -61], "600 K": [-668, -470, -276, -107], "900 K": [-719, -521, -324, -140]}}, "conductivity_over_relaxation_time_1e18_per_ohm_m_s": {"300 K": [0.041, 0.41, 4.0, 38], "600 K": [0.039, 0.39, 3.9, 37], "900 K": [0.038, 0.38, 3.8, 36]}, "conductivity_over_relaxation_time_by_axis_1e18_per_ohm_m_s": {"a": {"300 K": [0.037, 0.37, 3.7, 34], "600 K": [0.035, 0.35, 3.5, 33], "900 K": [0.034, 0.34, 3.4, 32]}, "b": {"300 K": [0.0054, 0.054, 0.5, 2.3], "600 K": [0.004, 0.04, 0.37, 2.0], "900 K": [0.003, 0.03, 0.28, 1.8]}, "c": {"300 K": [0.08, 0.8, 8.0, 78], "600 K": [0.079, 0.79, 7.9, 77], "900 K": [0.078, 0.78, 7.7, 76]}}, "fermi_level_above_the_conduction_band_bottom_eV": {"300 K": [-0.1, -0.04, 0.03, 0.18], "600 K": [-0.27, -0.15, -0.02, 0.17], "900 K": [-0.45, -0.27, -0.09, 0.16]}, "conductivity_mass_in_electron_masses": {"300 K": [0.69, 0.69, 0.7, 0.74], "600 K": [0.72, 0.72, 0.72, 0.76], "900 K": [0.74, 0.74, 0.74, 0.77]}, "seebeck_mass_in_electron_masses": {"300 K": [1.8, 1.8, 1.8, 2.0], "600 K": [1.9, 1.9, 1.9, 1.9], "900 K": [1.9, 1.9, 1.9, 1.8]}, "highest_power_factor_over_relaxation_time_1e10_W_per_m_K2_s": {"300 K": 16, "600 K": 43, "900 K": 69}, "doping_at_that_power_factor_per_cm3": {"300 K": 4e+20, "600 K": 6e+20, "900 K": 8e+20}, "seebeck_coefficient_at_that_power_factor_microvolt_per_K": {"300 K": -100, "600 K": -140, "900 K": -157}, "gap_of_these_bands_eV": 2.74}, "structure": {"cell": {"a": 8.462, "b": 4.895, "c": 4.402}, "sites": [["Sr", "4c", 0.125, 0.25, 0.2428], ["O", "4c", 0.3706, 0.25, 0.5742], ["O", "4c", 0.3797, 0.25, 0.9137]], "relaxed_in": "r²SCAN", "starting_structure": "a calculated one from the Alexandria database"}, "ground_state": {"method": "r²SCAN", "program": "dft", "energy_above_hull_meV_per_atom": 23, "magnetic_order": "none"}, "notes_on_the_results": {"notes": ["The bands have a gap of 2.74 eV, against a gap of 2.74 eV without spin–orbit coupling.", "Within 0.3 eV of their bottom, the conduction bands have minima at the zone-boundary point k = (0, 0, 0.5) (one valley, shared by 2 bands). Here k is in the reciprocal axes of the conventional cell. Valleys with a barrier of under 15 meV between them count as one. Where two bands cross, the interpolation can make the crossing look like a valley.", "The sums count the calculated bands' states within 1.2 eV of the band edges, with BoltzTraP2's limit on the Fermi function's argument (fd._FD_XMAX) set to 60. For the second set, our script finds the mean squared velocity at each energy in bins of 0.005 meV, on up to eight randomly shifted k-meshes.", "BoltzTraP2 interpolated the bands from 966 k-points that symmetry leaves distinct, and misses further points near the edges by about 2 meV. The crystal's lattice planes lie up to 8.5 Å apart, so each k-point near a band edge was put on a line of 12 across the zone, at right angles to those planes. As a check, the sums were repeated with lines of half as many, and with a Fourier series that is smoother from one line to the next, each time with other random shifts. That changes the given tables of Seebeck coefficients and conductivities by 4% or less, with a coefficient's size taken as at least 86 μV/K and at most 500.", "The values without an axis are for grains of all orientations side by side. It can conduct under 5% as well along b as it does at best, so the coefficient there is of little use.", "The remaining notes are on the crystal's structure and ground state.", "The crystal's relaxation moved far from the starting structure.", "The crystal lies 23 meV per atom above another structure of this formula, one from OQMD in space group C2/c.", "Another structure of this formula, a measured one (COD 1010114) in space group I4/mmm, lies 13 meV per atom below the crystal."]}, "run_times": {"this_property": ["r²SCAN+SOC single point with band energies, 3 runs (12 atoms, 48 k-points): from 21 s (bands at 50 k-points) to 32 s (bands at 171 k-points) on 16 vCPUs (Intel Xeon), summing to 77 s.", "r²SCAN+SOC single point with band energies, 3 runs (12 atoms, 48 k-points, bands at 209 k-points): 61 s to 2.5 min each on 16 vCPUs (Intel Xeon), summing to 4.9 min.", "BoltzTraP2, band interpolation and Boltzmann transport, 3 runs (12 atoms, 12 bands): from 17 s (721 irreducible k-points) to 19 s (966 irreducible k-points) on 4 vCPUs (AMD EPYC), summing to 54 s.", "BoltzTraP2, band interpolation and search for valleys (12 atoms, 12 bands, 345 irreducible k-points): 4 s on 4 vCPUs (AMD EPYC).", "Together these used 1.7 vCPU-hours."]}}